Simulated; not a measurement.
{"formula": "In5Sn6", "space_group": "C2/m", "property": "optical response and colour of a metal", "method": {"name": "r²SCAN", "program": "dft", "known_error": "In our tests on 21 metals, its reflectance near 633 nm missed the measured one by 4 percentage points in the median, but by 19 to 28 in copper, TiN and AuAl₂, and in an earlier test by 38 in VN."}, "notes": ["The spectrum is that of independent particles, without local fields or spin–orbit coupling. The free electrons' damping isn't calculated, but taken as 0.1 eV. The transitions between bands are smeared by 0.1 eV, and their lifetimes, which would smooth peaks and dips, are left out.", "A reflectance is a flat surface's at normal incidence, and the colour is that of its mirror reflection in daylight. They and ε are means over polarisations. The film is free-standing and has that mean ε, and the sunlight is AM1.5G. The sphere is far smaller than the wavelength, and a value for a range is a mean over photon energy.", "The lowest plasmon is taken as the first energy at which ε₁ rises through zero with an ε₂ under 2, or under 5 if that zero is sharp. The strongest peak of energy loss can lie far higher. Over 8 eV ε₁ often grazes zero, so the plasmon can be many eV wide, and another zero could have counted. Its energy hasn't been tested against measurement.", "The remaining notes are on the crystal's structure and ground state.", "r²SCAN puts grey tin, the reference for Sn, about 0.1 eV per atom too far below white tin, the metal (against the real difference in Mehl et al., arXiv:2010.07168). So a metal's formation energy can be about 0.1 eV too high for each Sn atom, as our fit to measured intermetallics also finds, with a wide scatter. That changes its energy above the hull only where elemental Sn is a competing phase."], "structure": {"cell": {"a": 6.512, "b": 11.473, "c": 8.499, "beta": 104.88}, "sites": [["In", "2a", 0, 0, 0], ["In", "4g", 0, 0.2834, 0], ["In", "4h", 0, 0.149, 0.5], ["Sn", "4i", 0.2963, 0, 0.7645], ["Sn", "8j", 0.1854, 0.3637, 0.7157]], "relaxed_in": "r²SCAN", "starting_structure": "a calculated one from the Alexandria database"}, "values": {"unscreened_plasma_energy_of_free_electrons_eV": 5.5, "least_unscreened_plasma_energy_over_polarisations_eV": 5.36, "polarisation_of_plasmon_and_onset": "none, as they are those of the mean ε", "lowest_plasmon_eV": 12.36, "interband_onset_eV": null, "reflectance_percent": {"450 nm": 81, "550 nm": 80, "633 nm": 80, "650 nm": 80}, "permittivity_at_633_nm": {"ε1": -32, "ε2": 29}, "interband_ε2": {"0.5 eV": 153, "0.75 eV": 121, "1 eV": 82, "1.25 eV": 67, "1.5 eV": 49, "2 eV": 28, "3 eV": 9.9, "5 eV": 2.2}, "plasmonic_quality_−ε1/ε2_at_633_nm": 1.1, "colour_CIELAB": {"L*": 92, "a*": 0, "b*": 0, "C*": 0}, "sunlight_absorbed_by_an_opaque_piece_percent": 19, "daylight_through_a_10_nm_film_percent": 12, "width_of_hyperbolic_range_eV": 0.0, "absorption_of_a_small_sphere_in_water_um2_per_um3": {"400 to 700 nm": 6.6, "700 to 1350 nm": 1.9}, "mean_interband_ε2_from_800_to_2500_nm": 90}, "ground_state": {"method": "r²SCAN", "program": "dft", "energy_above_hull_meV_per_atom": 91, "magnetic_order": "none"}, "notes_on_the_results": {"notes": ["The free electrons' plasma energy is 5.50 eV (5.6 at 32° from a, 5.5 along b and 5.4 at 47° from c). With the transitions between bands, the lowest plasmon lies at 12.36 eV, where the mean ε₁ rises through zero and ε₂, with the free electrons' part, is 0.19.", "The mean ε₂ of the transitions between bands is already over 1 at 0.3 eV, the lowest energy that is looked at, so no onset is given. A clear window, in which it stays under 1 just above the plasmon, is looked for only where the plasmon lies under 5 eV.", "At 633 nm, depending on the polarisation, the reflectance runs from 75 to 84%, a contrast of 9 points.", "The absorption of a small sphere of it in water has no strong, clear peak between 0.5 and 5 eV, but rises to 93 μm² per μm³ by 5 eV. The sphere's plasmon needs ε₁ near −3.5 and a small ε₂."]}, "run_times": {"this_property": ["r²SCAN single point with independent-particle optics (11 atoms, 245 k-points, 160 bands, k·p interpolation between the k-points): 77 s on 16 vCPUs (AMD EPYC)."]}}